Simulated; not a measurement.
{"formula": "C15H6F4INO", "space_group": "P2_1", "property": "refractive index and optical absorption", "method": {"name": "r²SCAN+rVV10 by independent particles, moved to HSE06's gap, without excitons, local fields, phonons or spin–orbit coupling", "program": "dft", "known_error": "In our tests on three crystals of molecules or rare-gas atoms the refractive index was 6 to 9% too high, partly because their relaxed cells are denser than the measured ones."}, "notes": ["Local fields, which are strong in a molecule or a molecular ion, would lower the index most along its bonds, and can halve the birefringence, though they hardly changed a carbonate's. If p, d or f levels of I form a band edge, spin–orbit coupling mixes them, which can brighten a weak or forbidden transition, though not one that parity forbids, and can shrink the spread between polarisations.", "The onsets rest on HSE06's gap, which is too narrow in such crystals, and leave out excitons, which lower a real edge and so take back much of that error, or reverse it. In our two tests, that gap lay 0.3 and 0.4 eV above the measured edge of absorption.", "The remaining notes are on the crystal's structure and ground state.", "In a crystal of molecules, the gap in r²SCAN+rVV10 was typically 35 to 45% narrower than by G₀W₀ in our tests."], "values": {"refractive_index_at_long_wavelengths": 1.87, "electronic_permittivity": 3.49, "refractive_index_at_589_nm": 1.94, "refractive_index_at_589_nm_by_polarisation": {"at 13° from a": 1.82, "along b": 1.88, "at 13° from c": 2.11}, "birefringence_at_long_wavelengths": 0.247, "birefringence_at_589_nm": 0.285, "abbe_number": 15, "onset_of_direct_absorption_at_1_per_μm_eV": 3.72, "onset_above_band_gap_eV": 0.01, "onset_of_direct_absorption_at_10_per_μm_eV": 3.76, "direct_absorption_at_589_nm_per_μm": 0, "efficiency_of_an_ideal_solar_cell_0.5_μm_thick_by_direct_absorption_percent": 0.5}, "structure": {"cell": {"a": 4.539, "b": 10.95, "c": 12.872, "beta": 90.36}, "sites": [["C", "2a", 0.0108, 0, 0.4791], ["C", "2a", 0.0129, 0.5955, 0.3517], ["C", "2a", 0.0689, 0.819, 0.963], ["C", "2a", 0.1055, 0.008, 0.5804], ["C", "2a", 0.205, 0.5809, 0.5604], ["C", "2a", 0.2219, 0.7912, 0.8735], ["C", "2a", 0.2244, 0.6749, 0.3871], ["C", "2a", 0.3091, 0.5792, 0.6649], ["C", "2a", 0.3257, 0.6852, 0.059], ["C", "2a", 0.323, 0.671, 0.4914], ["C", "2a", 0.3736, 0.253, 0.3705], ["C", "2a", 0.4389, 0.7009, 0.8781], ["C", "2a", 0.4626, 0.254, 0.4722], ["C", "2a", 0.4897, 0.6473, 0.975], ["C", "2a", 0.4935, 0.1667, 0.3023], ["H", "2a", 0.0647, 0.1002, 0.728], ["H", "2a", 0.1058, 0.9323, 0.4278], ["H", "2a", 0.276, 0.9467, 0.6079], ["H", "2a", 0.2131, 0.3176, 0.341], ["H", "2a", 0.3202, 0.7425, 0.3358], ["H", "2a", 0.3702, 0.3198, 0.5259], ["O", "2a", 0.3842, 0.168, 0.2004], ["N", "2a", 0.1174, 0.7683, 0.0538], ["I", "2a", 0.1721, 0.443, 0.7689], ["F", "2a", 0.1421, 0.4036, 0.0426], ["F", "2a", 0.166, 0.852, 0.7858], ["F", "2a", 0.306, 0.0609, 0.0148], ["F", "2a", 0.3777, 0.6341, 0.151]], "relaxed_in": "r²SCAN+rVV10", "starting_structure": "a measured one from the Crystallography Open Database"}, "ground_state": {"method": "r²SCAN+rVV10", "program": "dft", "energy_above_hull_meV_per_atom": 356, "magnetic_order": "none"}, "notes_on_the_results": {"notes": ["Every transition is moved up by 0.68 eV, which makes the least direct gap 3.72 eV, as in HSE06. That is also its band gap, to within 0.02 eV.", "The transition across r²SCAN+rVV10's least direct gap, at Γ, is weak: its Kane energy 2|p|²/m is 0.77 eV, as a mean over polarisations. That is summed over the 2 transitions within about 0.03 eV of the lowest. The first transition at that point whose mean Kane energy is 1 eV or more lies 1.14 eV higher. But absorption is strong just above that gap, so the transition across the least direct gap doesn't describe the edge.", "Some polarisation reaches 1 per μm at 3.72 eV, and at 3.98 eV all of them do, a spread of 0.25 eV. The first polarisation lies along b and the last at 39° from a, 90° apart.", "Up to 11 eV, the mean ε₂, smoothed by 0.1 eV, has 6 peaks, of which the lowest in energy and the most prominent are 2.1 at 4.2 eV, 7.9 at 4.9 eV, 3.8 at 5.8 eV and 2.9 at 7.5 eV."]}, "run_times": {"this_property": ["HSE06 single point with band energies (56 atoms, 8 k-points, bands at 5 k-points): 2.3 min on 16 vCPUs (Intel Xeon).", "r²SCAN+rVV10 single point with independent-particle optics (56 atoms, 24 k-points, 269 bands, k·p interpolation between the k-points): 33 s on 16 vCPUs (AMD EPYC).", "r²SCAN+rVV10 single point with independent-particle optics (56 atoms, 24 k-points, 1 k-point for the optics, 82 empty bands): 63 s on 16 vCPUs (Intel Xeon).", "Together these used 62 vCPU-minutes."]}}